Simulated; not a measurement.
{"formula": "LaBiO4", "space_group": "P2_1/c", "property": "Seebeck coefficient against doping and temperature", "of": {"carriers": "holes"}, "method": {"name": "Boltzmann equation at a constant relaxation time, on r²SCAN's bands with spin–orbit coupling", "program": "The DFT code and BoltzTraP2 26.3.1", "known_error": "In our only tests with gaps over 1 eV in r²SCAN, on three oxides and TiCoSb, whose gaps reach 2.2 eV, it fell short of all 14 measured coefficients, typically by a third."}, "notes": ["BoltzTraP2 interpolated the bands from 97 k-points that symmetry leaves distinct, and misses further points near the edges by about 1 meV.", "Each mass is that of one parabolic band with as many holes and the same conductivity or Seebeck coefficient.", "The values without an axis are for grains of all orientations side by side. In so low a symmetry the axes are the conductivity's principal ones, which are found anew at each doping and temperature.", "While one sign of carrier conducts, the coefficient depends on how the relaxation time changes with energy, and not on its length. The second set of values has scattering in proportion to the density of states, which in doped crystals missed measurements by more, nearly always falling short, and sometimes had the wrong sign.", "Doping only moves the Fermi level in the static crystal's bands, which is crude at 10²¹ per cm³. Phonon drag and polarons are left out, and whether the crystal can be so doped or so heated isn't calculated.", "The remaining notes are on the crystal's structure and ground state.", "The gap in r²SCAN is typically 20 to 30% too narrow, by our tests."], "caution": "Some of these results are doubtful; see the notes after them.", "structure": {"cell": {"a": 7.945, "b": 5.706, "c": 8.001, "beta": 99.07}, "sites": [["La", "4e", 0.1429, 0.2323, 0.3959], ["Bi", "4e", 0.3375, 0.7304, 0.191], ["O", "4e", 0.1169, 0.5146, 0.1681], ["O", "4e", 0.1631, 0.5036, 0.626], ["O", "4e", 0.3283, 0.6259, 0.9365], ["O", "4e", 0.4305, 0.0958, 0.8063]], "relaxed_in": "r²SCAN", "starting_structure": "a calculated one from the Alexandria database"}, "values": {"net_doping_per_cm3": [1e+18, 1e+19, 1e+20, 1e+21], "seebeck_coefficient_microvolt_per_K": {"300 K": [671, 473, 277, 102], "600 K": [758, 560, 362, 172], "900 K": [720, 612, 414, 220]}, "seebeck_coefficient_with_scattering_by_density_of_states_microvolt_per_K": {"300 K": [612, 414, 219, 44], "600 K": [700, 502, 304, 111], "900 K": [-87, 540, 358, 162]}, "seebeck_coefficient_by_axis_microvolt_per_K": {"best conducting": {"300 K": [662, 464, 268, 87], "600 K": [747, 548, 351, 162], "900 K": [737, 604, 407, 214]}, "second": {"300 K": [680, 482, 286, 112], "600 K": [761, 563, 365, 172], "900 K": [714, 610, 413, 217]}, "third": {"300 K": [682, 485, 292, 135], "600 K": [790, 592, 395, 203], "900 K": [687, 638, 442, 245]}}, "conductivity_over_relaxation_time_1e18_per_ohm_m_s": {"300 K": [0.0078, 0.077, 0.75, 5.6], "600 K": [0.0043, 0.042, 0.42, 3.5], "900 K": [0.0028, 0.026, 0.26, 2.3]}, "conductivity_over_relaxation_time_by_axis_1e18_per_ohm_m_s": {"best conducting": {"300 K": [0.012, 0.12, 1.2, 8.3], "600 K": [0.0061, 0.061, 0.6, 4.8], "900 K": [0.0038, 0.036, 0.36, 3.1]}, "second": {"300 K": [0.0088, 0.087, 0.85, 6.9], "600 K": [0.0051, 0.051, 0.5, 4.3], "900 K": [0.0033, 0.032, 0.31, 2.8]}, "third": {"300 K": [0.0023, 0.023, 0.22, 1.7], "600 K": [0.0016, 0.016, 0.15, 1.3], "900 K": [0.0012, 0.011, 0.11, 1.0]}}, "undoped_seebeck_coefficient_microvolt_per_K": {"900 K": -682}, "undoped_seebeck_coefficient_with_scattering_by_density_of_states_microvolt_per_K": {"900 K": -743}, "undoped_seebeck_coefficient_by_axis_microvolt_per_K": {"best conducting": {"900 K": -705}, "second": {"900 K": -659}, "third": {"900 K": -679}}, "undoped_conductivity_over_relaxation_time_1e18_per_ohm_m_s": {"900 K": 0.0022}, "undoped_conductivity_over_relaxation_time_by_axis_1e18_per_ohm_m_s": {"best conducting": {"900 K": 0.0028}, "second": {"900 K": 0.0024}, "third": {"900 K": 0.0015}}, "undoped_carriers_of_each_sign_per_cm3": {"900 K": 6.5e+16}, "fermi_level_below_the_valence_band_top_eV": {"300 K": [-0.14, -0.08, -0.02, 0.06], "600 K": [-0.36, -0.24, -0.12, 0.01], "900 K": [-0.6, -0.42, -0.24, -0.05]}, "conductivity_mass_in_electron_masses": {"300 K": [3.6, 3.6, 3.8, 5.0], "600 K": [6.6, 6.6, 6.8, 8.1], "900 K": [11, 11, 11, 12]}, "seebeck_mass_in_electron_masses": {"300 K": [3.9, 3.9, 3.9, 3.7], "600 K": [3.9, 3.9, 3.9, 3.7], "900 K": [3.9, 3.9, 3.9, 3.8]}, "highest_power_factor_over_relaxation_time_1e10_W_per_m_K2_s": {"300 K": 7.5, "600 K": 10, "900 K": 11}, "doping_at_that_power_factor_per_cm3": {"300 K": 4e+20, "600 K": 8e+20, "900 K": 1e+21}, "seebeck_coefficient_at_that_power_factor_microvolt_per_K": {"300 K": 173, "600 K": 187, "900 K": 220}, "gap_of_these_bands_eV": 1.36}, "ground_state": {"method": "r²SCAN", "program": "dft", "energy_above_hull_meV_per_atom": 0, "magnetic_order": "none"}, "notes_on_the_results": {"notes": ["The undoped crystal's own electrons and holes change the coefficient by 10 μV/K or more up to 10¹⁸ per cm³ at 900 K, and the second set's often at heavier doping and lower temperature too. Those values hang on the gap, and on giving electrons and holes the same relaxation time. r²SCAN usually makes a gap too narrow. HSE06 gives these bands a gap of 2.23 eV.", "The bands have a gap of 1.36 eV, against a gap of 1.34 eV without spin–orbit coupling. r²SCAN puts empty f bands too low and filled ones too high, so these results would be unreliable if the narrow f bands of La lay near a band edge, which this calculation doesn't tell.", "Within 0.3 eV of their top, the valence bands have maxima at Γ (one valley), at the zone-boundary point k = (0.5, 0, −0.5) (one valley, 0.06 eV lower), at a point near k = (0.4, 0, −0.33) (2 valleys, 0.20 eV lower), at a point near k = (0.17, 0, 0.31) (2 valleys, 0.20 eV lower) and further off at other points. Here k is in the reciprocal axes of the conventional cell. Valleys with a barrier of under 15 meV between them count as one.", "The undoped values hang on the gap, and the coefficient above all on the assumption that electrons and holes have the same relaxation time. At 900 K they hold only for a perfect crystal, since a real one's defects can outnumber so few carriers. At 300 and 600 K the gap is too wide for the sums to give them.", "The highest power factor is sought among the dopings of 10¹⁷ to 10²¹ per cm³ that give the coefficient the carriers' own sign, and leave the Fermi level within 0.5 eV of the gap. At 900 K it is still rising at one of those limits."]}, "run_times": {"this_property": ["r²SCAN+SOC single point with band energies, 3 runs (24 atoms, 24 k-points): from 25 s (bands at 5 k-points) to 70 s (bands at 81 k-points) on 16 vCPUs (Intel Xeon), summing to 2.5 min.", "BoltzTraP2, band interpolation and Boltzmann transport (24 atoms, 23 bands, 97 irreducible k-points): 5 s on 4 vCPUs (AMD EPYC).", "BoltzTraP2, band interpolation and search for valleys (24 atoms, 23 bands, 97 irreducible k-points): 2 s on 4 vCPUs (AMD EPYC).", "Together these used 40 vCPU-minutes."]}}